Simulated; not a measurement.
{"formula": "PuBr2Cl6", "space_group": "C2/c", "property": "electric field gradients and quadrupole couplings", "method": {"name": "r²SCAN+rVV10", "program": "dft", "known_error": "In our tests on 74 crystals, none a known magnet or with a U, 83 quadrupole couplings lay typically 10% from the measured ones, but small ones can be far off, and in four salts with nearly degenerate d orbitals Fe's Mössbauer splittings were mostly 1.6 to 3 times too large."}, "notes": ["The gradients are for atoms at rest. Vzz is the tensor's principal value of largest size. A coupling is the size of eQVzz/h, for the isotope's tabulated quadrupole moment Q (Stone, IAEA, INDC(NDS)-0833, 2021). A site's number counts its element's sites in the structure's order.", "Spin–orbit coupling is left out, which can move the gradients at and beside Pu. In our tests it moved some heavy elements' by next to nothing, and Bi's in Bi₂Se₃ by over half.", "The gradients are those of the magnetic state, whose order, uneven filling of the orbitals or slight distortion can give a site a gradient or an asymmetry that the structure's symmetry forbids. Where it makes a site's atoms differ, the largest is given. An NQR line leaves out the hyperfine field of that order, which would split it.", "The remaining notes are on the crystal's structure and ground state.", "A partly filled 5f shell has several states in r²SCAN, and a calculation can end in one that is up to 0.1 eV per atom above the lowest, with another gap and another ranking of the magnetic orders.", "r²SCAN puts the filled 5f levels of plutonium too high and the empty ones too low, so the real gap may be much wider than r²SCAN's, as it was by 1.5 to 2 eV in our tests of three dioxides.", "r²SCAN+rVV10 can choose the wrong magnetic order, or give one to a crystal that really has none."], "caution": "The crystal's structure or ground state is in some doubt; see the notes after the results.", "values": {"sites": {"Pu": {"Vzz_1e21_V_per_m2": null}, "Br": {"Vzz_1e21_V_per_m2": 129, "asymmetry": 0.02, "isotope": "79Br", "quadrupole_coupling_size_MHz": 962, "highest_NQR_line_MHz": 481}, "Cl1": {"Vzz_1e21_V_per_m2": -5.73, "asymmetry": 0.52, "Vzz_axis": "at 87° to its shortest bond (to Pu)", "isotope": "35Cl", "quadrupole_coupling_size_MHz": 11.3, "highest_NQR_line_MHz": 5.91}, "Cl2": {"Vzz_1e21_V_per_m2": 4.46, "asymmetry": 0.55, "Vzz_axis": "at 24° to its shortest bond (to Pu)", "isotope": "35Cl", "quadrupole_coupling_size_MHz": 8.82, "highest_NQR_line_MHz": 4.63}, "Cl3": {"Vzz_1e21_V_per_m2": -25.9, "asymmetry": 0.39, "Vzz_axis": "at 90° to its shortest bond (to Br)", "isotope": "35Cl", "quadrupole_coupling_size_MHz": 51.3, "highest_NQR_line_MHz": 26.3}}}, "structure": {"cell": {"a": 13.13, "b": 12.013, "c": 7.223, "beta": 98.28}, "sites": [["Pu", "4e", 0, 0.0872, 0.25], ["Br", "8f", 0.1353, 0.4984, 0.1593], ["Cl", "8f", 0.1044, 0.0738, 0.9588], ["Cl", "8f", 0.1205, 0.2254, 0.4139], ["Cl", "8f", 0.1334, 0.3691, 0.91]], "relaxed_in": "r²SCAN+rVV10", "starting_structure": "a calculated one from the Alexandria database"}, "ground_state": {"method": "r²SCAN+rVV10", "program": "dft", "energy_above_hull_meV_per_atom": 62, "magnetic_order": "ferromagnetic", "kind_of_order_is_decided_in_this_method": false}, "notes_on_the_results": {"notes": ["In 10²¹ V/m², Vzz comes out as −27.8 (asymmetry 0.49) at Pu. That isn't given as a value, since the f shell may be partly filled, and this calculation can't be relied on for which of its orbitals are filled.", "By Löwdin's projections, Cl1's p orbital along the axis of Vzz holds 1.82 electrons, and the two across it 1.72 each on average; Cl2's p orbital along the axis of Vzz holds 1.69 electrons, and the two across it 1.78 each on average; Cl3's p orbital along the axis of Vzz holds 1.99 electrons, and the two across it 1.55 each on average. These counts move charge from anions to cations, so they compare only between sites with like neighbours, and to about 0.03 electron. In our tests such counts followed large changes of a gradient, but not always those of about 10%.", "The remaining notes are on the crystal's structure and ground state.", "The ground state's moments on plutonium are the spins alone, without the orbital moments that spin–orbit coupling brings. The real moments on plutonium, and their order, may be quite different, or they may vanish.", "The magnetic order is undecided, since the lowest states are too close to rank with confidence."]}, "run_times": {"this_property": ["r²SCAN+rVV10 single point with electric field gradients (18 atoms, 80 k-points, spin-polarised): 1.9 min on 16 vCPUs (Intel Xeon).", "r²SCAN+rVV10 single point (18 atoms, 80 k-points, spin-polarised): 92 s on 16 vCPUs (Intel Xeon).", "Together these used 55 vCPU-minutes."]}}